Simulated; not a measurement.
{"formula": "Sr2CaGe2", "space_group": "P4/mbm", "property": "Bader charges", "method": {"name": "r²SCAN, with Bader's analysis of the density", "program": "our DFT code", "known_error": "In our tests on over 100 crystals, our DFT code's and VASP's mean charges of an element differed by 0.01 e in the median, and by about 0.3 e at most, in perchlorates, where our DFT code's match a calculation with all the electrons."}, "notes": ["A Bader charge is not an oxidation state: in a salt it's usually smaller, and in an alloy it also counts how the atoms share the space.", "Our own script averages the atoms' charges, and gives any maximum of the density on a bond between two like atoms of a non-metal or metalloid to those atoms.", "Electrons between the atoms, as in an electride, count as an atom's unless the density has a maximum there."], "caution": "The crystal's structure or ground state is in some doubt; see the notes after the results.", "values": {"mean_charges_e": {"Sr": 1.28, "Ca": 1.15, "Ge": -1.73}, "mean_basin_volumes_Å3": {"Sr": 21.9, "Ca": 20.1, "Ge": 41.5}, "electrons_outside_the_atoms_per_formula_unit": 0.26}, "structure": {"cell": {"a": 8.059, "c": 4.685}, "sites": [["Sr", "4g", 0.1741, 0.6741, 0], ["Ca", "2b", 0, 0, 0.5], ["Ge", "4h", 0.3875, 0.8875, 0.5]], "relaxed_in": "r²SCAN", "starting_structure": "a calculated one from the Alexandria database"}, "ground_state": {"method": "r²SCAN", "program": "our DFT code", "energy_above_hull_meV_per_atom": 96, "magnetic_order": "ferromagnetic", "kind_of_order_is_decided_in_this_method": false}, "notes_on_the_results": {"notes": ["The density has maxima away from the nuclei, whose 0.26 electrons per formula unit belong to no atom.", "The basins leave out 3% of the cell, where the density is under 0.001 electrons per bohr³ or belongs to no atom.", "The remaining notes are on the crystal's structure and ground state.", "The magnetic order is undecided, since a rougher run with opposed spins, which are slight within the atomic spheres, ended near or below parallel spins and wasn't followed up. DFT often gives a metal weak moments that the real one lacks, so this one's may not be real."]}, "run_times": {"this_property": ["Our DFT code, r²SCAN single point with Bader charges (10 atoms, 300 k-points, spin-polarised): 24 s on 16 vCPUs (AMD EPYC)."]}}